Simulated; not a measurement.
{"formula": "Ni5Cu6Zn", "space_group": "Cmmm", "property": "plasma frequency and Fermi velocity", "method": {"name": "r²SCAN", "program": "The DFT code and BoltzTraP2 26.3.1", "known_error": "In our tests on 28 metals, its plasma frequencies missed the measured ones by 13% in the median and were mostly too high, most of all in the magnets Fe and FeSn, at 1.7 and 2.6 times the measured."}, "notes": ["BoltzTraP2 interpolated the bands from 1734 irreducible k-points. The sums over the Fermi surface are at 300 K, without spin–orbit coupling. The plasma frequency is Drude's, unscreened. All electrons are taken to have one mean free path λ, which isn't calculated. Correlations that make electrons heavier are left out."], "caution": "The crystal's structure or ground state is in some doubt; see the notes after the results.", "values": {"plasma_frequency_eV": 4.65, "rms_fermi_velocity_1e5_m_per_s": 5.19, "resistivity_times_mean_free_path_1e-16_ohm_m2": 12.1, "lowest_plasma_frequency_eV": 4.59, "highest_plasma_frequency_eV": 4.73, "resistivity_times_mean_free_path_along_best_axis_1e-16_ohm_m2": 12.0, "resistivity_times_mean_free_path_along_worst_axis_1e-16_ohm_m2": 12.2}, "structure": {"cell": {"a": 3.971, "b": 11.913, "c": 5.631}, "sites": [["Ni", "2a", 0, 0, 0], ["Ni", "4i", 0, 0.3338, 0], ["Ni", "4j", 0, 0.3332, 0.5], ["Cu", "4l", 0, 0.5, 0.2451], ["Cu", "8n", 0, 0.1684, 0.2474], ["Zn", "2d", 0, 0, 0.5]], "relaxed_in": "r²SCAN", "starting_structure": "a calculated one from the Alexandria database"}, "ground_state": {"method": "r²SCAN", "program": "dft", "energy_above_hull_meV_per_atom": 88, "magnetic_order": "none"}, "notes_on_the_results": {"notes": ["The plasma frequency is 4.73 eV along a, 4.61 along b and 4.59 along c, with a root mean square of 4.65. On their own k-mesh, these sums have 0.34 states per eV and atom at the Fermi level.", "The resistivity times λ is 12.0 × 10⁻¹⁶ Ω m² along a, 12.1 along b and 12.2 along c, with a harmonic mean of 12.1.", "The remaining notes are on the crystal's structure and ground state.", "Started from a learned potential's guess instead, DFT relaxes the crystal into another form, with space group Cmmm and 11.07 Å³ per atom, which is 32 meV per atom lower, and which the energy above the hull doesn't count."]}, "run_times": {"this_property": ["r²SCAN single point with band energies, 9 runs (12 atoms, 320 k-points): from 14 s (bands at 261 k-points) to 70 s (bands at 578 k-points) on 16 vCPUs (Intel Xeon), summing to 5.0 min.", "BoltzTraP2, band interpolation and Boltzmann transport, 4 runs (12 atoms, 12 bands): from 7 s (261 irreducible k-points) to 31 s (1,734 irreducible k-points) on 4 vCPUs (AMD EPYC), summing to 58 s.", "Together these used 84 vCPU-minutes."]}}